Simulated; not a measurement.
{"formula": "SrMgIn11", "space_group": "C2/m", "property": "optical response and colour of a metal", "method": {"name": "r²SCAN", "program": "dft", "known_error": "In our tests on 21 metals, its reflectance near 633 nm missed the measured one by 4 percentage points in the median, but by 19 to 28 in copper, TiN and AuAl₂, and in an earlier test by 38 in VN."}, "notes": ["The spectrum is that of independent particles, without local fields or spin–orbit coupling. The free electrons' damping isn't calculated, but taken as 0.1 eV. The transitions between bands are smeared by 0.1 eV, and their lifetimes, which would smooth peaks and dips, are left out.", "A reflectance is a flat surface's at normal incidence, and the colour is that of its mirror reflection in daylight. They and ε are means over polarisations. The film is free-standing and has that mean ε, and the sunlight is AM1.5G. The sphere is far smaller than the wavelength, and a value for a range is a mean over photon energy.", "The lowest plasmon is taken as the first energy at which ε₁ rises through zero with an ε₂ under 2, or under 5 if that zero is sharp. The strongest peak of energy loss can lie far higher. Over 8 eV ε₁ often grazes zero, so the plasmon can be many eV wide, and another zero could have counted. Its energy hasn't been tested against measurement."], "values": {"unscreened_plasma_energy_of_free_electrons_eV": 5.48, "least_unscreened_plasma_energy_over_polarisations_eV": 5.38, "polarisation_of_plasmon_and_onset": "none, as they are those of the mean ε", "lowest_plasmon_eV": 10.89, "interband_onset_eV": null, "reflectance_percent": {"450 nm": 85, "550 nm": 84, "633 nm": 83, "650 nm": 83}, "permittivity_at_633_nm": {"ε1": -34, "ε2": 24}, "interband_ε2": {"0.5 eV": 170, "0.75 eV": 118, "1 eV": 96, "1.25 eV": 60, "1.5 eV": 40, "2 eV": 23, "3 eV": 6.6, "5 eV": 1.4}, "plasmonic_quality_−ε1/ε2_at_633_nm": 1.4, "colour_CIELAB": {"L*": 93, "a*": 0, "b*": -1, "C*": 1}, "sunlight_absorbed_by_an_opaque_piece_percent": 16, "daylight_through_a_10_nm_film_percent": 14, "width_of_hyperbolic_range_eV": 0.0, "absorption_of_a_small_sphere_in_water_um2_per_um3": {"400 to 700 nm": 5.9, "700 to 1350 nm": 1.6}, "mean_interband_ε2_from_800_to_2500_nm": 91}, "structure": {"cell": {"a": 5.997, "b": 14.085, "c": 8.819, "beta": 108.06}, "sites": [["Sr", "2a", 0, 0, 0], ["Mg", "2d", 0, 0.5, 0.5], ["In", "2c", 0, 0, 0.5], ["In", "4e", 0.25, 0.25, 0], ["In", "8j", 0.114, 0.3917, 0.2235], ["In", "8j", 0.1961, 0.1779, 0.3585]], "relaxed_in": "r²SCAN", "starting_structure": "a calculated one from the Alexandria database"}, "ground_state": {"method": "r²SCAN", "program": "dft", "energy_above_hull_meV_per_atom": 57, "magnetic_order": "none"}, "notes_on_the_results": {"notes": ["The free electrons' plasma energy is 5.48 eV (5.7 at 40° from c, 5.4 at 22° from a and 5.4 along b). With the transitions between bands, the lowest plasmon lies at 10.89 eV, where the mean ε₁ rises through zero and ε₂, with the free electrons' part, is 0.09.", "The mean ε₂ of the transitions between bands is already over 1 at 0.3 eV, the lowest energy that is looked at, so no onset is given. A clear window, in which it stays under 1 just above the plasmon, is looked for only where the plasmon lies under 5 eV.", "At 633 nm, depending on the polarisation, the reflectance runs from 81 to 85%, a contrast of 4 points.", "The absorption of a small sphere of it in water has no strong, clear peak between 0.5 and 5 eV, but rises to 130 μm² per μm³ by 5 eV. The sphere's plasmon needs ε₁ near −3.5 and a small ε₂."]}, "run_times": {"this_property": ["r²SCAN single point with independent-particle optics (13 atoms, 192 k-points, 187 bands, k·p interpolation between the k-points): 1.7 min on 16 vCPUs (AMD EPYC)."]}}